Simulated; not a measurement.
{"formula": "La3Co4Ni2", "space_group": "C2/m", "property": "plasma frequency and Fermi velocity", "method": {"name": "r²SCAN", "program": "The DFT code and BoltzTraP2 26.3.1", "known_error": "In our tests on 28 metals, its plasma frequencies missed the measured ones by 13% in the median and were mostly too high, most of all in the magnets Fe and FeSn, at 1.7 and 2.6 times the measured."}, "notes": ["BoltzTraP2 interpolated the bands from 3562 irreducible k-points. The sums over the Fermi surface are at 300 K, without spin–orbit coupling. The plasma frequency is Drude's, unscreened. All electrons are taken to have one mean free path λ, which isn't calculated. Correlations that make electrons heavier are left out.", "These are the figures of the magnetic order that is given, and can change much with that order.", "The remaining notes are on the crystal's structure and ground state.", "r²SCAN puts the magnetic metals Cr, Fe and Co too low in energy beside many of their compounds, so one that has been made can seem unstable, most of all where that element is among its competing phases.", "r²SCAN can give a metal moments that are too large, or that the real one lacks, and can choose the wrong order."], "structure": {"cell": {"a": 11.021, "b": 3.957, "c": 8.197, "beta": 98.66}, "sites": [["La", "2a", 0, 0, 0], ["La", "4i", 0.3366, 0, 0.3381], ["Co", "4i", 0.0524, 0, 0.3934], ["Co", "4i", 0.2761, 0, 0.9451], ["Ni", "4i", 0.3861, 0, 0.7294]], "relaxed_in": "r²SCAN", "starting_structure": "a calculated one from the Alexandria database"}, "values": {"plasma_frequency_eV": 1.84, "rms_fermi_velocity_1e5_m_per_s": 2.14, "resistivity_times_mean_free_path_1e-16_ohm_m2": 34.6, "lowest_plasma_frequency_eV": 1.44, "highest_plasma_frequency_eV": 2.08, "resistivity_times_mean_free_path_along_best_axis_1e-16_ohm_m2": 28.5, "resistivity_times_mean_free_path_along_worst_axis_1e-16_ohm_m2": 51.4}, "ground_state": {"method": "r²SCAN", "program": "dft", "energy_above_hull_meV_per_atom": 95, "magnetic_order": "antiferromagnetic"}, "notes_on_the_results": {"notes": ["The plasma frequency is 2.08 eV at 17° from [10−1], 1.94 along b and 1.44 along [101], with a root mean square of 1.84. On their own k-mesh, these sums have 0.55 states per eV and atom at the Fermi level.", "The resistivity times λ is 28.5 × 10⁻¹⁶ Ω m² at 18° from [10−1], 31.1 along b and 51.4 along [101], with a harmonic mean of 34.6."]}, "run_times": {"this_property": ["r²SCAN single point with band energies, 28 runs (18 atoms, 300 k-points, spin-polarised): from 58 s (bands at 64 k-points) to 2.3 min (bands at 297 k-points) on 16 vCPUs, summing to 48 min.", "BoltzTraP2, band interpolation and Boltzmann transport, 4 runs (18 atoms, 20 bands): from 4 s (64 irreducible k-points) to 12 s (1,231 irreducible k-points) on 4 vCPUs (AMD EPYC), summing to 26 s.", "BoltzTraP2, band interpolation and Boltzmann transport (18 atoms, 20 bands, 3,562 irreducible k-points): 46 s on 32 vCPUs (AMD EPYC).", "Together these used 13 vCPU-hours."]}}